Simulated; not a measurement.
{"formula": "La2Mg4RhAu", "space_group": "Amm2", "property": "orbital make-up of the electronic states", "method": {"name": "r²SCAN, with Löwdin's projections of the states", "program": "our DFT code", "known_error": "In our tests on 61 crystals, our DFT code and VASP agreed within 0.05 eV on a centre and 1 point on a share nine times in ten, but another choice of orbitals often changes a share by 10 to 60% of itself, and typically moves a centre by 0.1 eV, or by 0.3 for an early metal's d and 0.7 for a metal's p."}, "notes": ["Our DFT code projects the states on free atoms' orbitals, made orthogonal by Löwdin's method, and our own script averages over energy, so counts and shares are approximate.", "A shell's centre is the mean energy of the middle 80% of its filled states, over all its element's atoms, and its marks are the means around their 10% and 90% points. Its count includes its share of the bonds, so a formally empty shell has one too.", "Energies are from the Fermi level, and states are counted down to −12 eV, or −17 for La 5d. A shell may have gaps between its marks, so its centre is a mean and needn't be a level. Weight in a distant band can pull a mark far out, and the centre too.", "Densities of states are of both spins, and are converged to about 5%, except beside narrow peaks and in dips. Those at the Fermi level are averaged over about 0.1 eV, so beside a steep edge they take in its tail.", "The d shell of La is wide enough to take in part of the neighbours' states, so its weight in the filled states and at the Fermi level can be too high.", "The f shell of La is empty in the free atom, so its count is mixed in from other states, and its weight in the filled states and at the Fermi level depends much on the projection.", "These states are calculated without spin–orbit coupling, which would split Au 5d."], "caution": "Some of these results are doubtful; see the notes after them.", "structure": {"cell": {"a": 8.186, "b": 4.494, "c": 10.426}, "sites": [["La", "2a", 0, 0, 0], ["La", "2b", 0.5, 0, 0.1088], ["Mg", "4c", 0.1897, 0, 0.7059], ["Mg", "4c", 0.2965, 0, 0.3923], ["Rh", "2a", 0, 0, 0.2506], ["Au", "2b", 0.5, 0, 0.8211]], "relaxed_in": "r²SCAN", "starting_structure": "a calculated one from the Open Quantum Materials Database"}, "values": {"filled_shells": {"La 5d": {"electrons_per_atom": 2.7, "centre_eV": -1.77, "lower_mark_eV": -4.5, "upper_mark_eV": -0.2}, "La 4f": {"electrons_per_atom": 0.2, "centre_eV": -1.46, "lower_mark_eV": -4.1, "upper_mark_eV": -0.2}, "Rh 4d": {"electrons_per_atom": 8.7, "centre_eV": -2.28, "lower_mark_eV": -3.0, "upper_mark_eV": -1.3}, "Au 5d": {"electrons_per_atom": 9.7, "centre_eV": -5.25, "lower_mark_eV": -5.5, "upper_mark_eV": -4.7}}, "states_at_the_fermi_level_per_eV_per_atom": 0.52, "mean_states_per_eV_per_atom_in_ranges_from_the_fermi_level": {"−1.5 to 0 eV": 0.55, "−0.3 to 0 eV": 0.66, "0 to 0.3 eV": 0.49, "0 to 1.5 eV": 0.61}, "shares_at_the_fermi_level_percent": {"La 5d": 47, "Rh 4d": 7, "La 4f": 4, "Au 5d": 1, "the rest": 40}, "states_at_the_fermi_level_per_eV_per_atom_of_its_element": {"La 5d": 0.98, "La 4f": 0.092, "Rh 4d": 0.29, "Au 5d": 0.044}}, "ground_state": {"method": "r²SCAN", "program": "our DFT code", "energy_above_hull_meV_per_atom": 0, "magnetic_order": "none"}, "notes_on_the_results": {"notes": ["Within 1.5 eV of the Fermi level the density of states, per eV and atom and averaged over about 0.1 eV, is highest (0.97) at the upper end of that range. Within 1.5 eV of the Fermi level it is lowest (0.32) at −1.40 eV.", "The rest of the states lies in shells that aren't named, such as most elements' outer s, or in no orbital, as between the atoms. At the Fermi level it is so large that the named shells are a poor description. Most metals' empty p shells aren't projected on, so their neighbours' counts and shares take in part of that weight."]}, "run_times": {"this_property": ["Our DFT code, r²SCAN single point with density of states (8 atoms, 405 k-points, 2,048-point k-mesh for the density of states): 38 s on 16 vCPUs (AMD EPYC)."]}}